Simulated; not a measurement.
{"formula": "MgTe", "space_group": "P6_3/mmc", "property": "Seebeck coefficient against doping and temperature", "of": {"carriers": "electrons"}, "method": {"name": "Boltzmann equation at a constant relaxation time, on HSE06's bands with spin–orbit coupling, as our own script fitted them to its levels and r²SCAN's", "program": "The DFT code and BoltzTraP2 26.3.1"}, "notes": ["BoltzTraP2 interpolated the bands from 128 k-points that symmetry leaves distinct, and misses further points near the edges by about 1 meV.", "Each mass is that of one parabolic band with as many electrons and the same conductivity or Seebeck coefficient.", "The values without an axis are for grains of all orientations side by side.", "While one sign of carrier conducts, the coefficient depends on how the relaxation time changes with energy, and not on its length. The second set of values has scattering in proportion to the density of states, which in doped crystals missed measurements by more, nearly always falling short, and sometimes had the wrong sign.", "The highest power factor is sought among the dopings of 10¹⁷ to 10²¹ per cm³ that give the coefficient the carriers' own sign, and leave the Fermi level within 0.5 eV of the gap.", "Doping only moves the Fermi level in the static crystal's bands, which is crude at 10²¹ per cm³. Phonon drag and polarons are left out, and whether the crystal can be so doped or so heated isn't calculated.", "The remaining notes are on the crystal's structure and ground state.", "The gap in r²SCAN+rVV10 is typically 20 to 30% too narrow, by our tests.", "With spin–orbit coupling a gap in r²SCAN+rVV10 is usually too narrow, so it needn't be nearer the real one than the gap without."], "caution": "Some of these results are doubtful; see the notes after them.", "structure": {"cell": {"a": 4.191, "c": 6.839}, "sites": [["Mg", "2a", 0, 0, 0], ["Te", "2c", "1/3", "2/3", 0.25]], "relaxed_in": "r²SCAN+rVV10", "starting_structure": "a calculated one from the Open Quantum Materials Database"}, "values": {"net_doping_per_cm3": [1e+18, 1e+19, 1e+20, 1e+21], "seebeck_coefficient_microvolt_per_K": {"300 K": [-390, -201, -62, null], "600 K": [-480, -285, -114, null], "900 K": [-533, -336, -154, null]}, "seebeck_coefficient_with_scattering_by_density_of_states_microvolt_per_K": {"300 K": [-342, -160, -40, null], "600 K": [-432, -240, -80, null], "900 K": [-484, -289, -113, null]}, "seebeck_coefficient_by_axis_microvolt_per_K": {"a": {"300 K": [-390, -201, -62, null], "600 K": [-480, -285, -114, null], "900 K": [-532, -336, -154, null]}, "c": {"300 K": [-391, -201, -62, null], "600 K": [-480, -285, -114, null], "900 K": [-533, -337, -155, null]}}, "conductivity_over_relaxation_time_1e18_per_ohm_m_s": {"300 K": [0.1, 1.0, 9.7, null], "600 K": [0.098, 0.98, 9.5, null], "900 K": [0.096, 0.96, 9.4, null]}, "conductivity_over_relaxation_time_by_axis_1e18_per_ohm_m_s": {"a": {"300 K": [0.087, 0.87, 8.4, null], "600 K": [0.086, 0.85, 8.3, null], "900 K": [0.084, 0.83, 8.1, null]}, "c": {"300 K": [0.13, 1.3, 12, null], "600 K": [0.12, 1.2, 12, null], "900 K": [0.12, 1.2, 12, null]}}, "undoped_seebeck_coefficient_microvolt_per_K": {"600 K": -487, "900 K": -363}, "undoped_seebeck_coefficient_with_scattering_by_density_of_states_microvolt_per_K": {"600 K": -871, "900 K": -643}, "undoped_seebeck_coefficient_by_axis_microvolt_per_K": {"a": {"600 K": -705, "900 K": -433}, "c": {"600 K": -256, "900 K": -280}}, "undoped_conductivity_over_relaxation_time_1e18_per_ohm_m_s": {"600 K": 3.1e-05, "900 K": 0.0033}, "undoped_conductivity_over_relaxation_time_by_axis_1e18_per_ohm_m_s": {"a": {"600 K": 2.4e-05, "900 K": 0.0027}, "c": {"600 K": 4.5e-05, "900 K": 0.0045}}, "undoped_carriers_of_each_sign_per_cm3": {"600 K": 230000000000000.0, "900 K": 2.5e+16}, "fermi_level_above_the_conduction_band_bottom_eV": {"300 K": [-0.05, 0.02, 0.17, null], "600 K": [-0.16, -0.03, 0.16, null], "900 K": [-0.29, -0.1, 0.13, null]}, "conductivity_mass_in_electron_masses": {"300 K": [0.28, 0.28, 0.29, null], "600 K": [0.29, 0.29, 0.3, null], "900 K": [0.29, 0.29, 0.3, null]}, "seebeck_mass_in_electron_masses": {"300 K": [0.45, 0.45, 0.45, null], "600 K": [0.45, 0.45, 0.45, null], "900 K": [0.45, 0.45, 0.46, null]}, "highest_power_factor_over_relaxation_time_1e10_W_per_m_K2_s": {"300 K": 4.5, "600 K": 13, "900 K": 23}, "doping_at_that_power_factor_per_cm3": {"300 K": 3e+19, "600 K": 8e+19, "900 K": 1e+20}, "seebeck_coefficient_at_that_power_factor_microvolt_per_K": {"300 K": -129, "600 K": -131, "900 K": -134}, "gap_of_these_bands_eV": 1.24}, "ground_state": {"method": "r²SCAN+rVV10", "program": "dft", "energy_above_hull_meV_per_atom": 23, "magnetic_order": "none"}, "notes_on_the_results": {"notes": ["The bands are r²SCAN's, corrected by a fit to HSE06's own levels at 56 k-points. Near the edges the fit misses a point that is left out of it by about 2 meV, on average.", "The bands have a gap of 1.24 eV, against a gap of 1.16 eV in r²SCAN with spin–orbit coupling.", "Within 0.3 eV of their bottom, the conduction bands have minima at K (2 valleys). Valleys with a barrier of under 15 meV between them count as one.", "The undoped values hang on the gap, and the coefficient above all on the assumption that electrons and holes have the same relaxation time. At 600 and 900 K they hold only for a perfect crystal, since a real one's defects can outnumber so few carriers. At 600 K the coefficient can be tens of μV/K off, since the sums count no state over 18 kT from the Fermi level. At 300 K the gap is too wide for the sums to give them.", "A null Seebeck coefficient at one doping is where the Fermi level would lie over 0.5 eV beyond the gap, which wasn't calculated.", "The remaining notes are on the crystal's structure and ground state.", "The crystal lies 23 meV per atom above another structure of this formula, a measured one (COD 1538744) in space group P6_3mc."], "on_the_method": {"known_error": "In our only tests with gaps over 1 eV in r²SCAN, on three oxides and TiCoSb, whose gaps reach 2.2 eV, it fell short of all 14 measured coefficients, typically by a third."}}, "run_times": {"this_property": ["r²SCAN single point, 2 runs (4 atoms): 4 s (144 k-points) and 6 s (486 k-points) on 4 vCPUs (AMD EPYC).", "r²SCAN single point with band energies, 2 runs (4 atoms, 144 k-points): 3 s (bands at 21 k-points) and 7 s (bands at 65 k-points) on 4 vCPUs (AMD EPYC).", "r²SCAN+SOC single point with band energies, 6 runs (4 atoms, 144 k-points): from 7 s (bands at 5 k-points) to 14 s (bands at 48 k-points) on 4 vCPUs (AMD EPYC), summing to 57 s.", "Gaussian-process model of a hybrid's correction to the bands, 3 runs: 1 to 2 s each on 4 vCPUs (AMD EPYC), summing to 4 s.", "HSE06+SOC single point with band energies, 2 runs (4 atoms, 75 k-points, light settings): 24 s (bands at 20 k-points) and 41 s (bands at 26 k-points) on 16 vCPUs (AMD EPYC).", "BoltzTraP2, band interpolation and Boltzmann transport (4 atoms, 6 bands, 128 irreducible k-points): 6 s on 4 vCPUs (AMD EPYC).", "BoltzTraP2, band interpolation and search for valleys (4 atoms, 6 bands, 128 irreducible k-points): 4 s on 4 vCPUs (AMD EPYC).", "Together these used 23 vCPU-minutes."]}}